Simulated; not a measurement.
{"formula": "PdS", "space_group": "P4_2/m", "property": "relaxed structure and ground state", "method": {"name": "LDA", "program": "dft", "in_general": "The crystal is relaxed with density functional theory in a plane-wave PAW code, using LDA, the local density approximation, with spin. DFT starts from a learned potential's guess (PET-MAD or PET-OMat) where that lies near the starting structure, and from the starting structure too where the guess goes far. A few collinear magnetic orders are tried wherever a moment survives, and the relaxation keeps the starting symmetry unless such an order lowers it. All this is at 0 K, for perfectly ordered crystals, without zero-point energy, spin–orbit coupling, a Hubbard U or long-range dispersion forces.", "caveats": ["Its PAW files were made for PBE, and in tests two programs' LDA formation energies typically differed by 0.01 eV per atom, and by 0.02 in oxides."]}, "structure": {"cell": {"a": 6.35, "c": 6.531}, "sites": [["Pd", "2c", 0, 0.5, 0], ["Pd", "2e", 0, 0, 0.25], ["Pd", "4j", 0.4717, 0.2587, 0], ["S", "8k", 0.1949, 0.3067, 0.228]], "relaxed_in": "LDA", "starting_structure": "a measured one from the Crystallography Open Database", "before_relaxation": {"space_group": "P4_2/m", "cell": {"a": 6.429, "c": 6.611}, "sites": [["Pd", "2c", 0, 0.5, 0], ["Pd", "2e", 0, 0, 0.25], ["Pd", "4j", 0.4678, 0.2571, 0], ["S", "8k", 0.1936, 0.3075, 0.229]]}}, "values": {"volume_Å3_per_atom": 16.46, "density_g_per_cm3": 6.99, "formation_energy_eV_per_atom": -0.472, "band_gap_eV": 0.0, "magnetic_order": "none"}, "measured": ["Measured at an unlisted temperature: a = 6.429 Å and c = 6.611 Å (Brese et al., Acta Crystallographica C, 1985; COD 9013399). The relaxed volume is 3.6% smaller. In the measured cell, the relaxed fractional coordinates put every atom within 0.03 Å of its measured place."], "notes_on_the_results": {"notes": ["Relaxed PdS: space group P4_2/m, 16 atoms in the primitive cell, 16.46 Å³ per atom, 6.99 g/cm³", "Neighbours: Pd1 has 8 S (4 at 2.29 and 4 at 3.27 Å) [PdS₄ square, angles 81 to 99°]. Pd2 has 4 S at 2.31 Å [PdS₄ square]. Pd3 has 4 S (2 at 2.30 and 2 at 2.32 Å) [PdS₄ square, angles 80 to 101°]. S has 5 Pd (4 at 2.29 to 2.32 and 1 at 3.27 Å). The shortest Pd–Pd distance is 3.09 Å.", "Formation energy: −0.472 eV per atom, from fcc Pd (space group Fm-3m) and orthorhombic S₈ (space group Fddd).", "Magnetism: no moments. No lower state came from starting with parallel spins.", "Band gap (LDA): none, or under 0.05 eV, as the valence and conduction bands touch or nearly do. The density of states at the Fermi level, averaged over about 0.1 eV, is under 0.02 per eV per atom."]}, "run_times": {"this_calculation": ["LDA single point, 5 runs (16 atoms): from 6 s (128 k-points, light settings) to 14 s (320 k-points) on 4 vCPUs (AMD EPYC), summing to 49 s.", "LDA relaxation (16 atoms, 144 k-points, 5 steps): 7 s on 16 vCPUs (AMD EPYC).", "LDA single point with band energies, 2 runs (16 atoms, 180 k-points): 13 s (bands at 121 k-points) and 18 s (bands at 411 k-points) on 16 vCPUs (Intel Xeon).", "LDA single point with band energies (16 atoms, 180 k-points, bands at 12 k-points): 9 s on 4 vCPUs (AMD EPYC).", "Together these used 14 vCPU-minutes."]}}